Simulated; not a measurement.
{"formula": "EuCu2Sn2", "space_group": "C2/m", "property": "surface energy and work function", "of": {"face": "(0 0 1)", "termination": "Sn, with Cu at 1.29 Å beneath it as cut"}, "method": {"name": "r²SCAN on a slab", "program": "dft", "known_error": "In our r²SCAN tests on four faces of Fe and Ni, work functions were 0.25 to 1.0 eV too low, and Fe's mean surface energy matched measurement; other magnets' are untested."}, "notes": ["The slab was started in the crystal's magnetic order, and no other was tried at the face.", "The surface stress is rough: in our test on one face of a metal, it went from 0.8 to 1.9 N/m with the mesh and the thickness.", "The moments are sizes, for each element's outermost atoms, however deep those lie. Each is within a sphere whose radius is about 0.4 of its atom's shortest bond, so a change in that bond at the face changes the value by that alone.", "The cut breaks 16.7 Eu–Sn (3.41 Å), 8.4 Cu–Sn (2.63 Å) and 4.2 Sn–Sn (3.00 Å) bonds per nm², for the two new faces together.", "The slab is bare and stoichiometric. A learned potential (PET-OMat) chose its cut and starting positions, from which r²SCAN relaxed it. A reconstruction may have been missed, and no other thickness was tried.", "The values leave out spin–orbit coupling.", "The remaining notes are on the crystal's structure and ground state.", "r²SCAN puts Eu's filled 4f levels too high, which narrows the gap of a compound of divalent Eu or closes it, and its volume can be 5% too small.", "r²SCAN can choose the wrong magnetic order in a metal."], "caution": "The crystal's structure or ground state is in some doubt; see the notes after the results.", "values": {"surface_energy_J_per_m2": 1.2, "work_function_eV": 4.52, "tensile_surface_stress_averaged_over_directions_N_per_m": -0.4, "outer_atoms_move_out_from_slab_middle_A": {"Sn": -0.23}, "moment_within_spheres_of_topmost_atoms_μB": {"Eu": 6.82}, "their_moment_within_spheres_in_the_crystal_μB": {"Eu": 6.8}}, "structure": {"cell": {"a": 11.139, "b": 4.3, "c": 4.76, "beta": 109.25}, "sites": [["Eu", "2a", 0, 0, 0], ["Cu", "4i", 0.2567, 0, 0.8559], ["Sn", "4i", 0.3587, 0, 0.4302]], "relaxed_in": "r²SCAN", "starting_structure": "a calculated one from the Materials Project", "slab": {"atoms": 20, "thickness_A": 18.0, "surface_cell": {"a": 4.3, "b": 5.97, "gamma": 111.1}}}, "ground_state": {"method": "r²SCAN", "program": "dft", "energy_above_hull_meV_per_atom": 0, "magnetic_order": "antiferromagnetic"}, "notes_on_the_results": {"notes": ["The remaining notes are on the crystal's structure and ground state.", "Learned potentials relaxed some other structures of this formula and put them higher, and DFT didn't calculate them, so one may still be lower.", "Spin–orbit coupling takes the ground state's density of states at the Fermi level from 0.60 to 0.81 per eV per atom. So large a change may come from a sharp peak, and is then unreliable."]}, "run_times": {"this_property": ["The learned potential PET-OMat, first guess at the structure, which DFT may not use (10 atoms): 11 s on 4 vCPUs (AMD EPYC).", "The learned potential PET-OMat, screening and relaxations of candidate slabs, 3 runs (at most 96 atoms): from 41 s (1 face) to 4.2 min (13 faces) on 16 vCPUs (AMD EPYC), summing to 5.7 min.", "r²SCAN relaxation in a fixed cell, 4 runs (20 atoms, spin-polarised, cell with vacuum): from 64 s (36 k-points, 4 steps) to 2.7 min (81 k-points, 6 steps) on 16 vCPUs (AMD EPYC), summing to 7.8 min.", "r²SCAN single point, 7 runs (spin-polarised): from 48 s (10 atoms, 1,014 k-points) to 2.7 min (20 atoms, 78 k-points, cell with vacuum) on 16 vCPUs (AMD EPYC), summing to 12 min.", "Together these used 6.9 vCPU-hours.", "These runs were for 4 cuts of its faces together."]}}